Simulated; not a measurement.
{"formula": "VPd14Pt", "space_group": "P4/mmm", "property": "magnetic ground state among collinear orders", "method": {"name": "r²SCAN", "program": "dft", "known_error": "On metals of V to Ni other than oxides and halides in our tests, it told rightly whether a magnet has a net moment or is an antiferromagnet in 82 of 96, made strong magnets' net moments 14% too large on average, and gave moments to 13 of 22 that have no magnetic order. Its competing phases and elements may have used any of our builds. Put on one zero, their energies agreed within 0.13 meV per atom in nine of ten, but about one magnetic run in fifty ended in another state."}, "notes": ["The moments are spins alone, and a site's is that within a sphere whose radius is about 0.4 of its atom's shortest bond.", "A label such as Pd1 counts that element's sites, in the structure's order.", "The values with spin–orbit coupling rest on a further run, with no atom moved and the spins started along c. All the others leave it out.", "Moments that are too large can reverse the polarisation's sign, as they do in iron.", "In our tests r²SCAN made most magnetic metals' net moments too large, a few by over half. A weak moment can be several times too large, and even a large one may not be real."], "caution": "Some of these results are doubtful; see the notes after them.", "values": {"magnetic_order": "ferrimagnetic", "kind_of_order_is_decided_in_this_method": true, "net_moment_μB_per_formula_unit": 1.9, "magnetisation_T": 0.093, "site_moments_μB": {"V": -1.71, "Pd1": 0.25, "Pd2": 0.24, "Pd3": 0.32, "Pd4": 0.25, "Pd5": 0.26, "Pt": 0.32}, "spin_polarisation_at_fermi_level_percent": -52, "with_spin_orbit": {"sizes_of_spin_moments_μB": {"V": 1.67, "Pd": 0.21, "Pt": 0.21}, "net_spin_moment_μB_per_formula_unit": 1.09}, "without_it_on_the_same_k_points": {"sizes_of_spin_moments_μB": {"V": 1.7, "Pd": 0.26, "Pt": 0.3}, "net_spin_moment_μB_per_formula_unit": 1.84}, "list_of_orders": [{"order": "parallel spins on V", "energy_meV_per_magnetic_atom": 0}, {"order": "spins opposed in none of the V–V pairs at 5.52 Å and half at 7.80 Å", "energy_meV_per_magnetic_atom": 38}, {"order": "spins opposed in none of the V–V pairs at 5.52 Å and all at 7.80 Å", "energy_meV_per_magnetic_atom": 66}, {"order": "spins opposed in half of the V–V pairs at 5.52 Å and none at 7.80 Å", "energy_meV_per_magnetic_atom": 99}, {"order": "spins opposed in all of the V–V pairs at 5.52 Å and all at 7.80 Å", "energy_meV_per_magnetic_atom": 110}]}, "structure": {"cell": {"a": 5.52, "c": 7.8}, "sites": [["V", "1a", 0, 0, 0], ["Pd", "1b", 0, 0, 0.5], ["Pd", "1d", 0.5, 0.5, 0.5], ["Pd", "2e", 0, 0.5, 0.5], ["Pd", "2f", 0, 0.5, 0], ["Pd", "8r", 0.2471, 0.2471, 0.245], ["Pt", "1c", 0.5, 0.5, 0]], "relaxed_in": "r²SCAN", "starting_structure": "a calculated one from the Alexandria database"}, "ground_state": {"method": "r²SCAN", "program": "dft", "energy_above_hull_meV_per_atom": 16}, "notes_on_the_results": {"notes": ["By their coarse meshes of k-points, the list's energies can be several meV off.", "The polarisation is averaged over about 0.1 eV, and is negative since it favours the minority spin.", "The largest moments, on V, are outweighed by an opposed spin that is spread over the other atoms and between them.", "This is the lowest state found from nine collinear starts. The list's distances and energies, per V, are from rougher runs with fewer k-points, on the structure relaxed from parallel spins. With the two compared states relaxed and with the full k-points, the best other state of short period whose large spins aren't parallel (spins opposed in none of the pairs at 5.52 Å and all at 7.80 Å) lies 65 meV per V higher. An order that turns over less often, as with two layers up and two down, or unevenly, as with one spin in four, lies closer to parallel spins, at +38 meV per V in the rougher runs, but isn't counted as the best other state. The list leaves out further states, from +103 up."]}}